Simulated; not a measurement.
{"formula": "UO3", "space_group": "P2_12_12_1", "property": "refractive index and optical absorption", "method": {"name": "r²SCAN with spin–orbit coupling, by independent particles, with the shift that would give HSE06's gap without the coupling, and without excitons, local fields or phonons", "program": "dft", "known_error": "In our tests it missed 15 measured gaps of compounds of Tl, Pb or Bi by 0.4 eV on average, mostly too low, and eight refractive indices were 4% too high."}, "notes": ["Each transition is smeared by 0.1 eV, which limits how well an onset is placed.", "The remaining notes are on the crystal's structure and ground state.", "The measured crystal that matches it was made under high pressure, and may be only metastable at normal pressure.", "A real form can lie above another if it is made at high pressure or temperature. DFT can also misrank two forms, as r²SCAN puts rutile above anatase, and hcp Co above bcc.", "Where empty 5f levels set the gap, that in r²SCAN can be far narrower than a hybrid functional's, and we haven't tested it against measurement.", "With spin–orbit coupling a gap in r²SCAN is usually too narrow, so it needn't be nearer the real one than the gap without."], "caution": "Some of these results are doubtful; see the notes after them.", "values": {"refractive_index_at_long_wavelengths": 2.27, "electronic_permittivity": 5.14, "refractive_index_at_589_nm": 2.37, "refractive_index_at_589_nm_by_polarisation": {"along a": 2.35, "along b": 2.43, "along c": 2.31}, "birefringence_at_long_wavelengths": 0.131, "birefringence_at_589_nm": 0.117, "abbe_number": 16, "onset_of_direct_absorption_at_1_per_μm_eV": 3.39, "onset_above_band_gap_eV": 0.09, "onset_of_direct_absorption_at_10_per_μm_eV": 3.72, "direct_absorption_at_589_nm_per_μm": 0, "efficiency_of_an_ideal_solar_cell_0.5_μm_thick_by_direct_absorption_percent": 1.8}, "structure": {"cell": {"a": 5.242, "b": 5.485, "c": 7.507}, "sites": [["U", "4a", 0.2168, 0.1205, 0.1836], ["O", "4a", 0.0391, 0.8608, 0.0909], ["O", "4a", 0.0773, 0.6167, 0.7477], ["O", "4a", 0.0857, 0.8688, 0.426]], "relaxed_in": "r²SCAN", "starting_structure": "a measured one from the Crystallography Open Database"}, "ground_state": {"method": "r²SCAN", "program": "dft", "energy_above_hull_meV_per_atom": 22, "magnetic_order": "none"}, "notes_on_the_results": {"notes": ["Every transition is moved up by 1.51 eV, which without the coupling would make the least direct gap 3.81 eV, as in HSE06. The coupling narrows r²SCAN's least direct gap by 0.48 eV, to 1.83 eV, which the shift makes 3.33 eV. It narrows r²SCAN's band gap by 0.47 eV, and the same change turns the 3.77 eV in HSE06 into 3.30 eV.", "The polarisations' onsets lie close together: their spread, from where one reaches 1 per μm to where all do, is 0.08 eV.", "Up to 10 eV, the mean ε₂, smoothed by 0.1 eV, has a peak of 4.6 at 5.1 eV.", "Without the coupling, by the same functional and shift, absorption would reach 1 per μm at 3.82 eV, which is 0.05 eV above its band gap of 3.77 eV; the index at 589 nm would be 2.37; the Abbe number would be 17.2; a film's efficiency would be 0.2%.", "With an empty 5f shell, the real absorption can begin far under HSE06's gap. UO₃'s begins about 1 eV under it (Wei et al., Chem. Sci. 16, 6744, 2025), and uranyl salts absorb from 2.5 eV (Skrodzki et al., Sci. Rep. 8, 11629, 2018), though our HSE06 gives UO₂F₂ a gap of 5.0 eV. r²SCAN misplaces the f levels of uranium, so the transitions from or to them are unreliable.", "The remaining notes are on the crystal's structure and ground state.", "The crystal lies 22 meV per atom above another structure of this formula, one from our own calculations in space group I4/mmm."]}, "run_times": {"this_property": ["r²SCAN single point (16 atoms, 54 k-points): 23 s on 4 vCPUs (AMD EPYC).", "HSE06 single point with band energies (16 atoms, 54 k-points, bands at 9 k-points): 2.9 min on 16 vCPUs (AMD EPYC).", "r²SCAN+SOC single point with band energies (16 atoms, 54 k-points, with a search for the band edges over many further k-points): 3.9 min on 16 vCPUs (AMD EPYC).", "r²SCAN+SOC single point with independent-particle optics (16 atoms, 108 k-points, 2,916-point k-mesh for the optics, 192 empty bands): 34 min on 32 vCPUs (AMD EPYC).", "r²SCAN single point with independent-particle optics (16 atoms, 108 k-points, 2,916-point k-mesh for the optics, 96 empty bands): 5.6 min on 16 vCPUs (AMD EPYC).", "r²SCAN single point with independent-particle optics (16 atoms, 90 k-points, 96 empty bands, k·p interpolation between the k-points): 7.8 min on 4 vCPUs (AMD EPYC).", "Together these used 22 vCPU-hours."]}}